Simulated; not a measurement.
{"formula": "Na3Pu3VS8", "space_group": "R-3m", "property": "band gap", "method": {"name": "HSE06, without phonons or spin–orbit coupling", "program": "dft"}, "notes": ["HSE06 exaggerates a metal's splitting of the spins, and can make a half-metal of one that really has no such gap, or no moments.", "The calculation keeps the crystal's symmetry, so it could miss a gap that needs orbitals or charges to order, or atoms to pair.", "The remaining notes are on the crystal's structure and ground state.", "A partly filled 5f shell has several states in r²SCAN, and a calculation can end in one that is up to 0.1 eV per atom above the lowest, with another gap and another ranking of the magnetic orders.", "r²SCAN puts the filled 5f levels of plutonium too high and the empty ones too low, which can close a gap, and then makes its magnetic order unreliable.", "Without a U, r²SCAN can turn an insulating sulfide or selenide with moments into a metal, as r²SCAN did GaV₄S₈ in our tests, though most such metals had no gap in HSE06 either.", "r²SCAN can give a metal moments that are too large, or that the real one lacks, and can choose the wrong order."], "caution": "Some of these results are doubtful; see the notes after them.", "structure": {"cell": {"a": 7.9, "c": 19.854}, "sites": [["Na", "9d", 0.5, 0, 0.5], ["Pu", "9e", 0.5, 0, 0], ["V", "3a", 0, 0, 0], ["S", "6c", 0, 0, 0.255], ["S", "18h", 0.1532, 0.8468, 0.0698]], "relaxed_in": "r²SCAN", "starting_structure": "a calculated one from the Alexandria database"}, "values": {"band_gap_eV": 0.0, "gap_of_one_spin_eV": 3.41}, "ground_state": {"method": "r²SCAN", "program": "dft", "energy_above_hull_meV_per_atom": 21, "band_gap_eV": 0.0, "band_gap_with_spin_orbit_eV": 0.0, "magnetic_order": "ferromagnetic", "kind_of_order_is_decided_in_this_method": false}, "notes_on_the_results": {"notes": ["It is a half-metal in HSE06: the minority spin has a gap of 3.41 eV, with the Fermi level about 1.2 eV above the gap's lower edge.", "In r²SCAN it is a half-metal too.", "The remaining notes are on the crystal's structure and ground state.", "The ground state's moments on plutonium are the spins alone, without the orbital moments that spin–orbit coupling brings. The real moments on plutonium, and their order, may be quite different, or they may vanish.", "The magnetic order is undecided, since the lowest states are too close to rank with confidence.", "The V ions lie on a symmetry axis and, by a rough count from the net moment, may have their d level partly filled, and no run started from a Jahn–Teller distortion that alternates from ion to ion. So r²SCAN could have missed a gap that needs such a distortion, or an order of the orbitals or charges.", "Spin–orbit coupling takes the ground state's density of states at the Fermi level from 0.51 to 0.67 per eV per atom. So large a change may come from a sharp peak, and is then unreliable."], "on_the_method": {"known_error": "In our tests HSE06 and r²SCAN disagreed on which magnets are half-metals, as on Co₂MnSi and Co₂FeSi, and we have no test of one spin's gap against measurement."}}, "run_times": {"this_property": ["HSE06 single point with band energies (15 atoms, 50 k-points, bands at 5 k-points, spin-polarised): 9.1 min on 16 vCPUs (Intel Xeon).", "HSE06 single point with band energies, 2 runs (15 atoms, 50 k-points, bands at 5 k-points, spin-polarised): 3.1 to 7.6 min each on 32 vCPUs (Intel Xeon).", "PBEsol+U single point, 7 runs (15 atoms, 2×2×2 k-mesh, spin-polarised): 8 to 24 s each on 4 vCPUs, summing to 1.8 min.", "PBEsol+U search for the lowest filling of the orbitals (15 atoms, 2×2×2 k-mesh, spin-polarised, light settings): 46 s on 4 vCPUs (AMD EPYC).", "HSE06 single point with band energies, with its SCF unconverged, 2 runs (15 atoms, 50 k-points, bands at 5 k-points, spin-polarised): 1.8 to 2.1 min each on 32 vCPUs (Intel Xeon).", "Together these used 10 vCPU-hours."]}}